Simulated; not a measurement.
{"formula": "AlSiAs3", "space_group": "Pnma", "property": "effective masses", "method": {"name": "r²SCAN without spin–orbit coupling or phonons, as the bare bands' conductivity masses, averaged over each edge's carriers at 300 K", "program": "The DFT code and BoltzTraP2 26.3.1"}, "notes": ["A carrier's mass is the harmonic mean over directions.", "The distance to the next band is the least at one k-point, among the states within 0.1 eV of the edge.", "Coordinates of k are in the reciprocal axes of the conventional cell."], "caution": "Some of these results are doubtful; see the notes after them.", "values": {"electron_mass_mₑ": 0.28, "electron_masses_by_direction_mₑ": {"along a": 0.21, "along c": 0.29, "along b": 0.37}, "electron_density_of_states_mass_mₑ": 0.44, "effective_density_of_conduction_states_at_300_K_per_cm3": 7.4e+18, "conduction_bottom_at": "zone-boundary point k = (0.5, 0, 0.5)", "distance_to_the_next_conduction_band_eV": 0.0, "hole_mass_mₑ": 0.36, "hole_masses_by_direction_mₑ": {"along a": 0.24, "along c": 0.27, "along b": 1.4}, "hole_density_of_states_mass_mₑ": 0.69, "effective_density_of_valence_states_at_300_K_per_cm3": 1.4e+19, "valence_top_at": "near k = (0, 0.42, 0)", "distance_to_the_next_valence_band_eV": 0.0}, "structure": {"cell": {"a": 6.134, "b": 10.359, "c": 6.414}, "sites": [["Al", "4a", 0, 0, 0], ["Si", "4c", 0.0029, 0.25, 0.4375], ["As", "4c", 0.1124, 0.25, 0.0854], ["As", "8d", 0.1178, 0.0614, 0.6128]], "relaxed_in": "r²SCAN", "starting_structure": "a calculated one from the Alexandria database"}, "ground_state": {"method": "r²SCAN", "program": "dft", "energy_above_hull_meV_per_atom": 74, "magnetic_order": "none"}, "notes_on_the_results": {"notes": ["Two bands meet at the conduction bottom, to within 5 meV.", "The gap of these bands, 0.20 eV, is well under HSE06's with spin–orbit coupling, 0.45, so a light band's mass is probably too light.", "The remaining notes are on the crystal's structure and ground state.", "In r²SCAN, a gap as narrow as this crystal's is often half the real one, or less."], "on_the_method": {"known_error": "These bands' gap is far from HSE06's, which our tests don't cover, and a light band's mass can then be off by a factor of two or more."}}, "run_times": {"this_property": ["r²SCAN single point with band energies, 6 runs (20 atoms, 75 k-points): from 12 s (bands at 36 k-points) to 75 s (bands at 320 k-points) on 16 vCPUs, summing to 3.2 min.", "r²SCAN single point with band energies (20 atoms, 75 k-points, bands at 1 k-point): 18 s on 4 vCPUs (AMD EPYC).", "BoltzTraP2, band interpolation and Boltzmann transport (20 atoms, 4 bands, 608 irreducible k-points): 13 s on 4 vCPUs (AMD EPYC).", "Together these used 53 vCPU-minutes."]}}